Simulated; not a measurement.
{"title": "CH₃Cl breaking its C–Cl bond, on bare Ni(100)", "sort": "an etchant's dissociation", "process": "chemical etching, by neutral molecules or atoms in a vacuum, with no ions, light or solvent", "equation": "the surface + CH₃Cl(g) → CH₃ (on 2 Ni) + Cl (on 4 Ni)", "notation": "A star marks an atom that is bound to the rest of the solid, a dot a dangling bond, and (g) one molecule or atom in the gas.", "surface": "bare Ni(100).", "molecules": ["CH₃Cl, chloromethane"], "series": [{"series": "A molecule breaks one of its bonds on a bare surface (the surface: bare Ni(100))", "what_changes": "the etchant", "here": "CH₃Cl"}, {"series": "A molecule breaks one of its bonds on a bare surface (the etchant: CH₃Cl)", "what_changes": "the surface and its site", "here": "bare Ni(100)"}], "method": {"slab": "The slab was cut from the bulk crystal, with 4 atomic layers. The lowest 2 are held at the bulk's places. For this record DFT relaxed all but the 32 held atoms of the slab's 64 (Ni₆₄), in a periodic cell of 9.80 by 9.80 Å at 90° (0.96 nm²) that is 22.5 Å high.", "dft": "Plane-wave PAW DFT, with a cutoff of 510 eV (around which the plane waves fade out), a 3×3 mesh of k-points centred on Γ, Gaussian smearing of 0.2 eV and a dipole correction. Each gas is one molecule in a box, at the same cutoff. Structures were converged on r²SCAN+rVV10's own forces, to 0.03 eV/Å unless a doubt says otherwise, by our optimiser, in which a learned potential only chooses the next point. Each energy is then a single point with a search for lower electronic states, magnetic ones included. That search keeps the metal's magnetic order.", "search": "Paths were searched with the potential PET-MAD (PET-MAD-S 1.6, learned from r²SCAN without spin), with D3(BJ) added. From 3 choices of reacting atoms it relaxed 112 poses with the bonds half made, tried to climb from 19 of them to saddles, and drove the bonds from 10 other starts, and found 20 paths, repeats included. The choices were of these sorts: with only Cl drawn to Ni; with Cl drawn to Ni and C to Ni. 6 of the lowest paths were then tried in DFT. The record gives one that runs downhill from the gas if there is one, and otherwise the lowest, preferring those without side reactions. Each saddle has a negative curvature in DFT, and was followed down on both sides. A lower path, or another reaction altogether, may exist. Any barrier between the gas and the path's start wasn't searched for in DFT. Beside those counts, a second search from 40 new starts, with another learned potential, offered DFT no further path. The lowest product was sought from poses of the whole gas, and then by 392 relaxations in another learned potential, with the fragments set down at random sites or as in like cases' products. DFT relaxed 4 of the forms that those searches gave. The times that are listed leave out those searches' runs on the potentials.", "zero_point_terms": "They are harmonic, from the vibrations of 6 atoms at and around the reacting bonds, with all the others held."}, "known_errors": ["This sort of step hasn't been checked against measurements. Where 17 saddles from the same search were set against experiments, mostly for small molecules on silicon and metals, r²SCAN+rVV10's energy from the gas was off by 0.38 eV on average (70% of their mean size), and too low in 16. In a related check of 14 measured bonds of H, O, Cl and I atoms to metals, r²SCAN+rVV10 overbound by a mean 12% (28% in the four with a halogen), where RPBE erred by 5%.", "In a random 44 steps with a whole barrier, a harder search from another seed moved that by a mean 0.04 eV (3%), and lowered no highest saddle by over 0.05 eV, but in two it found only a barrier 0.3 or 0.5 eV (5 or 48%) higher. Of eight with a partial or stray path, it lowered one by 1.05 eV (75% of those barriers' mean). Of 11 with no barrier, it gave a saddle in one. ", "Energies are electronic ones, extrapolated to no smearing, with no zero-point, thermal or entropy terms and no spin–orbit coupling. They hold for this slab and coverage, and the slab's size wasn't varied for this case."], "reacting_bonds": {"mechanism_searched": "One C–Cl bond parts. The halves were drawn towards open atoms of the surface, but are free to end anywhere, or to part further.", "site_and_mechanism": "with only Cl drawn to Ni", "bonds_to_break": ["Cl69–C65"], "pairs_that_the_search_drew_together": ["Ni49–Cl69"]}, "outcome": "One saddle was found on the path.", "values": [{"quantity": "barrier", "definition": "The energy of the saddle less that of the path's start.", "eV": {"r²SCAN+rVV10": 0.43, "rev-vdW-DF2": 0.39, "RPBE": 0.39}, "agreement": "The slab's 2 methods with dispersion span 0.04 eV, or 9% of r²SCAN+rVV10's value.", "zero_point_term_to_add_eV": {"r²SCAN+rVV10": -0.09}}, {"quantity": "saddle's energy from the gas", "definition": "The energy of the saddle less that of the reactants apart. It's negative where the saddle lies below the gas's level.", "eV": {"r²SCAN+rVV10": -0.4, "rev-vdW-DF2": -0.16, "RPBE": 0.57}, "zero_point_term_to_add_eV": {"r²SCAN+rVV10": -0.07}}, {"quantity": "reverse barrier", "definition": "The energy of the saddle less that of the path's end.", "eV": {"r²SCAN+rVV10": 2.38, "rev-vdW-DF2": 2.01, "RPBE": 1.76}, "agreement": "The slab's 2 methods with dispersion span 0.37 eV, or 16% of r²SCAN+rVV10's value.", "zero_point_term_to_add_eV": {"r²SCAN+rVV10": 0.0}}, {"quantity": "largest rise", "definition": "Each method's own largest rise from one state to a later one, between the reactants and the products, among the states that it calculated. In r²SCAN+rVV10 it's from the path's start to the saddle.", "eV": {"r²SCAN+rVV10": 0.43, "rev-vdW-DF2": 0.39, "RPBE": 0.57}, "agreement": "The slab's 2 methods with dispersion span 0.04 eV, or 9% of r²SCAN+rVV10's value.", "zero_point_term_to_add_eV": {"r²SCAN+rVV10": -0.09}}, {"quantity": "adsorption energy", "definition": "The energy of the path's start less that of the reactants apart. It's negative where the gas binds, before it reacts. Only places near the reacting sites were searched.", "eV": {"r²SCAN+rVV10": -0.82, "rev-vdW-DF2": -0.54, "RPBE": 0.18}, "zero_point_term_to_add_eV": {"r²SCAN+rVV10": 0.02}}, {"quantity": "reaction energy", "definition": "The energy of the path's end less that of the reactants apart. It's negative where the step releases energy. The product is the minimum in which this path ends, and may not be the lowest.", "eV": {"r²SCAN+rVV10": -2.77, "rev-vdW-DF2": -2.17, "RPBE": -1.18}, "zero_point_term_to_add_eV": {"r²SCAN+rVV10": -0.07}}], "rate_constants": {"about": "log₁₀ of rates in s⁻¹ over one saddle at one site, by harmonic transition-state theory. Each takes its method's energies, and r²SCAN+rVV10's quantum vibrations of the atoms that the zero-point terms cover, with those under 50 cm⁻¹ raised to that. The spread is that of the methods with dispersion. It isn't the whole error, since tunnelling, other paths, anharmonic motion and the other atoms' entropy are left out. None is given where a barrier is too low for the theory, or from a molecule that the method binds by under 3kT. They haven't been checked against measurements, and aren't rates of growth or etching.", "tables": [{"of": "From the gas over the saddle. It's for a free site and an ideal gas at 1 Torr, and holds while adsorbed molecules mostly desorb again. None is given where they would mostly fill the site.", "rates": [{"celsius": 600, "log10_per_second": {"r²SCAN+rVV10": null, "rev-vdW-DF2": 4.5, "RPBE": 0.3}}]}, {"of": "From the path's start over the saddle. The molecule can desorb instead, so this doesn't rank gases by how readily they react.", "rates": [{"celsius": 25, "log10_per_second": {"r²SCAN+rVV10": 7.4, "rev-vdW-DF2": 8.1, "RPBE": null}, "spread_in_decades": 0.7}, {"celsius": 250, "log10_per_second": {"r²SCAN+rVV10": 10.1, "rev-vdW-DF2": 10.5, "RPBE": null}, "spread_in_decades": 0.4}, {"celsius": 600, "log10_per_second": {"r²SCAN+rVV10": 11.6, "rev-vdW-DF2": 11.8, "RPBE": null}, "spread_in_decades": 0.2}]}, {"of": "Backwards from the path's end over the saddle.", "rates": [{"celsius": 25, "log10_per_second": {"r²SCAN+rVV10": -26.4, "rev-vdW-DF2": -20.2, "RPBE": -15.9}, "spread_in_decades": 6.2}, {"celsius": 250, "log10_per_second": {"r²SCAN+rVV10": -8.8, "rev-vdW-DF2": -5.3, "RPBE": -2.9}, "spread_in_decades": 3.5}, {"celsius": 600, "log10_per_second": {"r²SCAN+rVV10": 0.5, "rev-vdW-DF2": 2.6, "RPBE": 4.1}, "spread_in_decades": 2.1}]}]}, "notes": ["A separate search over sites and conformers found no product of this equation alone that lies more than 0.05 eV below this path's."], "states": {"about": "All of these are r²SCAN+rVV10's, unless a key names another method. An atom's number is its place in the cell, and a bonded neighbour is any atom within about 1.3 times the sum of the covalent radii, which at a saddle can be a mere contact. Energies count from the surface before the step, with any arriving gas far away. An imaginary wavenumber is from DFT's curvature along a direction that the optimiser's model gave, so its size is a lower limit. Stiff vibrations are the harmonic ones above 1300 cm⁻¹, of the atoms around the reacting bonds alone. Atoms' moments are Hirshfeld's. Where a molecule has no bound empty level, its LUMO is a state of its box. A d band's centre is taken from 10 eV below the Fermi level to 5 eV above. The dipole is the whole cell's, and is positive where its positive end is on top.", "in_order": [{"state": "the surface before the step", "is": "a minimum", "bonded_neighbours_Å": {"Ni49": "8 Ni at 2.41 to 2.45"}, "bader_charges_e": {"Ni49": -0.01}, "moments_muB": {"cell": 48.78, "Ni49": 0.77}, "work_function_eV": 5.03, "d_band_centres_from_the_fermi_level_eV": {"Ni49": -1.76}, "cell's_moment_by_method_muB": {"r²SCAN+rVV10": 48.8, "rev-vdW-DF2": 42.5, "RPBE": 43.7}, "dipole_e_Å": 0.0}, {"state": "the arriving gas", "is": "a molecule of CH₃Cl", "lengths_Å": {"Cl69–C65": 1.78}, "stiff_vibrations_per_cm": [1375, 1478, 1480, 3066, 3168, 3169], "bonded_neighbours_Å": {"C65": "H68 1.09, H67 1.09, H66 1.09, Cl69 1.78", "Cl69": "C65 1.78"}, "bader_charges_e": {"C65": 0.17, "Cl69": -0.3}, "homo_lumo_gap_eV": {"r²SCAN+rVV10": 7.02}}, {"state": "the path's start", "is": "a minimum", "energy_eV": -0.82, "lengths_Å": {"Cl69–C65": 1.83, "Ni49–Cl69": 2.37}, "stiff_vibrations_per_cm": [1334, 1443, 1444, 3042, 3158, 3177], "bonded_neighbours_Å": {"Ni49": "Cl69 2.37, 8 Ni at 2.41 to 2.58", "C65": "H67 1.09, H68 1.09, H66 1.09, Cl69 1.83", "Cl69": "C65 1.83, Ni61 2.37, Ni49 2.37"}, "bader_charges_e": {"Ni49": 0.11, "C65": 0.09, "Cl69": -0.31, "sum over the atoms from the gas": 0.0}, "moments_muB": {"cell": 48.65, "Ni49": 0.76, "C65": -0.01, "Cl69": 0.03}, "work_function_eV": 4.02, "dipole_e_Å": 0.54, "other_bonds_since_the_reactants": "Ni61–Cl69 formed"}, {"state": "the saddle", "is": "a saddle", "energy_eV": -0.4, "lengths_Å": {"Cl69–C65": 2.24, "Ni49–Cl69": 2.32}, "imaginary_wavenumber_per_cm": 390, "stiff_vibrations_per_cm": [1409, 1411, 3082, 3251, 3260], "bonded_neighbours_Å": {"Ni49": "Cl69 2.32, 8 Ni at 2.39 to 2.57", "C65": "H67 1.08, H66 1.08, H68 1.08", "Cl69": "Ni49 2.32, Ni61 2.32, Ni52 2.63, Ni64 2.63"}, "bader_charges_e": {"Ni49": 0.14, "C65": -0.03, "Cl69": -0.44, "sum over the atoms from the gas": -0.29}, "moments_muB": {"cell": 48.3, "Ni49": 0.75, "C65": -0.36, "Cl69": 0.03}, "work_function_eV": 4.35, "dipole_e_Å": 0.37, "other_bonds_since_the_reactants": "Ni52–Cl69, Ni61–Cl69 and Ni64–Cl69 formed"}, {"state": "the path's end", "is": "a minimum", "energy_eV": -2.77, "lengths_Å": {"Cl69–C65": 3.79, "Ni49–Cl69": 2.39}, "stiff_vibrations_per_cm": [1439, 2590, 3004, 3067], "bonded_neighbours_Å": {"Ni49": "8 Ni at 2.38 to 2.54, Cl69 2.39", "C65": "H68 1.09, H67 1.09, H66 1.14, Ni50 1.98, Ni62 2.12", "Cl69": "Ni64 2.38, Ni52 2.38, Ni61 2.38, Ni49 2.39"}, "bader_charges_e": {"Ni49": 0.16, "C65": -0.34, "Cl69": -0.56, "sum over the atoms from the gas": -0.86}, "moments_muB": {"cell": 48.51, "Ni49": 0.78, "C65": -0.01, "Cl69": 0.08}, "work_function_eV": 4.73, "dipole_e_Å": 0.17, "other_bonds_since_the_reactants": "Ni50–C65, Ni52–Cl69, Ni61–Cl69, Ni62–C65, Ni62–H66 and Ni64–Cl69 formed"}]}, "structures": {"about": "Positions in Å of the reacting groups and the atoms that hold them, with the vacuum along +z. The minima and saddles are r²SCAN+rVV10's. The slab is periodic in its plane, so two bonded atoms may be printed a cell apart.", "the path's start": "Ni49 4.97 4.91 11.27; Ni50 4.91 7.38 11.14; Ni52 4.91 2.42 11.15; Ni61 2.38 4.91 11.27; Ni62 2.44 7.38 11.14; Ni64 2.44 2.42 11.15; C65 3.67 6.28 14.22; H66 2.78 6.83 13.92; H67 3.65 5.98 15.26; H68 4.58 6.81 13.95; Cl69 3.67 4.73 13.25", "the saddle": "Ni49 4.96 4.93 11.24; Ni50 4.90 7.37 11.15; Ni52 4.91 2.43 11.19; Ni61 2.39 4.92 11.24; Ni62 2.45 7.37 11.16; Ni64 2.44 2.42 11.19; C65 3.76 5.54 14.51; H66 2.86 6.08 14.27; H67 3.76 4.92 15.40; H68 4.70 6.01 14.24; Cl69 3.68 3.97 12.92", "the path's end": "Ni49 4.94 4.92 11.21; Ni50 4.89 7.37 11.24; Ni52 4.94 2.41 11.24; Ni61 2.40 4.91 11.21; Ni62 2.45 7.37 11.27; Ni64 2.41 2.42 11.23; C65 3.81 7.46 12.89; H66 2.69 7.37 13.05; H67 4.21 6.61 13.46; H68 4.08 8.40 13.39; Cl69 3.67 3.68 12.80"}, "run_times": ["search for the step's paths with the learned potential PET-MAD and D3(BJ) (69 atoms): 491 s on 16 vCPUs (Intel Xeon).", "starts for a second search with the learned potential PET-MAD and D3(BJ) (69 atoms): 185 s on 8 vCPUs (Intel Xeon).", "searches for saddles and their ends with a learned potential, and not DFT (69 atoms): 28 s on one shared H100.", "r²SCAN+rVV10 relaxation, with the learned potential PET-MAD choosing the steps, 7 runs (64 to 69 atoms): 1,106 to 2,546 s each on 16 vCPUs (AMD EPYC, AMD EPYC 9755, Intel Xeon, Intel Xeon 6975P-C).", "r²SCAN+rVV10 single point, with a search for lower electronic states, 10 runs (64 to 69 atoms): 694 to 2,179 s each on 16 vCPUs (AMD EPYC, AMD EPYC 9755, Intel Xeon).", "r²SCAN+rVV10 relaxation of a molecule in the DFT code, with the learned potential PET-MAD choosing the steps (5 atoms): 14 s on 8 vCPUs (AMD EPYC).", "r²SCAN+rVV10 single point of a molecule in the DFT code, with a search for lower electronic states (5 atoms): 18 s on 8 vCPUs (AMD EPYC).", "r²SCAN+rVV10 search for saddles and their ends in the DFT code, with the learned potential PET-MAD choosing the steps (69 atoms): 28,785 s on 16 vCPUs (AMD EPYC).", "rev-vdW-DF2 single point of a molecule in the DFT code, with a search for lower electronic states (5 atoms): 15 s on 8 vCPUs (AMD EPYC).", "RPBE single point of a molecule in the DFT code, with a search for lower electronic states (5 atoms): 9 s on 8 vCPUs (AMD EPYC).", "rev-vdW-DF2 single point, with a search for lower electronic states (64 atoms): 319 s on 16 vCPUs (Intel Xeon).", "RPBE single point, with a search for lower electronic states (64 atoms): 379 s on 16 vCPUs (Intel Xeon).", "rev-vdW-DF2 single points on 3 structures in the DFT code, with a search for lower electronic states (69 atoms): 1,768 s on 16 vCPUs (Intel Xeon).", "RPBE single points on 3 structures in the DFT code, with a search for lower electronic states (69 atoms): 1,065 s on 16 vCPUs (Intel Xeon).", "r²SCAN+rVV10 force constants by finite differences in the DFT code, 4 runs (64 to 69 atoms): 2,195 to 4,232 s each on 16 vCPUs (AMD EPYC, Intel Xeon).", "r²SCAN+rVV10 force constants by finite differences in the DFT code (5 atoms): 63 s on 8 vCPUs (AMD EPYC)."]}